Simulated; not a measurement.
{"formula": "Y3RhAu", "space_group": "P-1", "property": "orbital make-up of the electronic states", "method": {"name": "r²SCAN, with Löwdin's projections of the states", "program": "our DFT code", "known_error": "In our tests on 61 crystals, our DFT code and VASP agreed within 0.05 eV on a centre and 1 point on a share nine times in ten, but another choice of orbitals often changes a share by 10 to 60% of itself, and typically moves a centre by 0.1 eV, or by 0.3 for an early metal's d and 0.7 for a metal's p."}, "notes": ["Our DFT code projects the states on free atoms' orbitals, made orthogonal by Löwdin's method, and our own script averages over energy, so counts and shares are approximate.", "A shell's centre is the mean energy of the middle 80% of its filled states, over all its element's atoms, and its marks are the means around their 10% and 90% points. Its count includes its share of the bonds, so a formally empty shell has one too.", "Energies are from the Fermi level, and states are counted down to −12 eV, or −17 for Y 4d. A shell may have gaps between its marks, so its centre is a mean and needn't be a level. Weight in a distant band can pull a mark far out, and the centre too.", "Densities of states are of both spins, and are converged to about 5%, except beside narrow peaks and in dips. Those at the Fermi level are averaged over about 0.1 eV, so beside a steep edge they take in its tail.", "The rest of the states lies in shells that aren't named, such as most elements' outer s, or in no orbital, as between the atoms. Most metals' empty p shells aren't projected on, so their neighbours' counts and shares take in part of that weight.", "The d shell of Y is wide enough to take in part of the neighbours' states, so its weight in the filled states and at the Fermi level can be too high.", "These states are calculated without spin–orbit coupling, which would split Au 5d."], "values": {"filled_shells": {"Y 4d": {"electrons_per_atom": 2.0, "centre_eV": -1.96, "lower_mark_eV": -4.6, "upper_mark_eV": -0.3}, "Rh 4d": {"electrons_per_atom": 8.4, "centre_eV": -2.76, "lower_mark_eV": -3.6, "upper_mark_eV": -1.7}, "Au 5d": {"electrons_per_atom": 9.6, "centre_eV": -5.02, "lower_mark_eV": -5.4, "upper_mark_eV": -4.3}}, "states_at_the_fermi_level_per_eV_per_atom": 0.7, "mean_states_per_eV_per_atom_in_ranges_from_the_fermi_level": {"−1.5 to 0 eV": 0.58, "−0.3 to 0 eV": 0.69, "0 to 0.3 eV": 0.82, "0 to 1.5 eV": 0.95}, "shares_at_the_fermi_level_percent": {"Y 4d": 70, "Rh 4d": 6, "Au 5d": 2, "the rest": 22}, "states_at_the_fermi_level_per_eV_per_atom_of_its_element": {"Y 4d": 0.82, "Rh 4d": 0.21, "Au 5d": 0.064}}, "structure": {"cell": {"a": 5.599, "b": 6.601, "c": 7.893, "alpha": 101.73, "beta": 96.78, "gamma": 115.14}, "sites": [["Y", "2i", 0.0293, 0.2104, 0.3297], ["Y", "2i", 0.3089, 0.8507, 0.1496], ["Y", "2i", 0.3498, 0.471, 0.7708], ["Rh", "2i", 0.2318, 0.1704, 0.978], ["Au", "2i", 0.4128, 0.7489, 0.4976]], "relaxed_in": "r²SCAN", "starting_structure": "a calculated one from the Alexandria database"}, "ground_state": {"method": "r²SCAN", "program": "our DFT code", "energy_above_hull_meV_per_atom": 91, "magnetic_order": "none"}, "notes_on_the_results": {"notes": ["Within 1.5 eV of the Fermi level the density of states, per eV and atom and averaged over about 0.1 eV, is highest (1.15) at +0.85 eV. Within 1.5 eV of the Fermi level it is lowest (0.46) at −1.25 eV."]}, "run_times": {"this_property": ["Our DFT code, r²SCAN single point with density of states (10 atoms, 210 k-points, 1,404-point k-mesh for the density of states): 2.8 min on 16 vCPUs (Intel Xeon)."]}}